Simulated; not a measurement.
{"title": "HF breaking the last Ge–Si back bond of (*Si)GeH₂(OH), on Si(111), with one H on each top Si atom", "sort": "cleavage of the last back bond", "process": "chemical etching, by neutral molecules or atoms in a vacuum, with no ions, light or solvent", "equation": "(*Si)GeH₂(OH) + HF(g) → *SiH + GeH₂F(OH)(g)", "notation": "A star marks an atom that is bound to the rest of the solid, a dot a dangling bond, and (g) one molecule or atom in the gas.", "surface": "Si(111), with one H on each top Si atom. In place of one H, a further Ge atom with H, H and OH was bound to the surface.", "molecules": ["HF, hydrogen fluoride"], "series": [{"series": "A molecule breaks one of a surface atom's bonds (the proton's relay: none; the surface: Si(111), with one H on each top Si atom; the site: 1; the bond: to *Si (a back bond); the atom's end groups: H₂(OH); the atom's bonds to the solid: 1; the added atom: Ge)", "what_changes": "the etchant", "here": "HF"}, {"series": "A molecule breaks one of a surface atom's bonds (the etchant: HF; the surface: Si(111), with one H on each top Si atom; the site: 1; the bond: to *Si (a back bond); the atom's end groups: H₂(OH); the atom's bonds to the solid: 1; the added atom: Ge)", "what_changes": "the proton's relay", "here": "none"}, {"series": "A molecule breaks one of a surface atom's bonds (the etchant: HF; the proton's relay: none; the surface: Si(111), with one H on each top Si atom; the site: 1; the bond: to *Si (a back bond); the atom's bonds to the solid: 1; the added atom: Ge)", "what_changes": "the atom's end groups", "here": "H₂(OH)"}], "method": {"slab": "The slab was cut from the bulk crystal, with 3 bilayers and an H-capped back. The lowest bilayer and its H are held. For this record DFT relaxed all but the 27 held atoms of the slab's 76 (GeSi₅₄H₂₀O), in a periodic cell of 11.53 by 11.53 Å at 120° (1.15 nm²) that is 27.5 Å high.", "dft": "Plane-wave PAW DFT, with a cutoff of 570 eV (around which the plane waves fade out), a 2×2 mesh of k-points shifted from Γ by 0.5 and 0.5 of a step, Gaussian smearing of 0.01 eV and a dipole correction. Each gas is one molecule in a box, at the same cutoff. Structures were converged on r²SCAN+rVV10's own forces, to 0.03 eV/Å unless a doubt says otherwise, by our optimiser, in which a learned potential only chooses the next point. Each energy is then a single point with a search for lower electronic states, magnetic ones included. The values in HSE06-D3(BJ), rev-vdW-DF2, RPBE and ωB97M-V are such single points on r²SCAN+rVV10's structures, and not those methods' own minima or saddles. RPBE has no dispersion term, so can put a state that dispersion binds, as it does a large adsorbed molecule, far too high.", "search": "Paths were searched with the potential PET-MAD (PET-MAD-S 1.6, learned from r²SCAN without spin), with D3(BJ) added. From 1 choice of reacting atoms it relaxed 112 poses with the bonds half made, tried to climb from 16 of them to saddles, and drove the bonds from 10 other starts, and found 26 paths, repeats included. 3 of the lowest paths were then tried in DFT. The record gives one that runs downhill from the gas if there is one, and otherwise the lowest, preferring those without side reactions. Each saddle has a negative curvature in DFT, and was followed down on both sides. A lower path, or another reaction altogether, may exist. Any barrier between the gas and the path's start wasn't searched for in DFT. Beside those counts, a second search from 40 new starts, with another learned potential, offered DFT two further paths. The path that is given came from it. The lowest product was also sought by a second search, from new starts.", "clusters": "A value “on a cluster” is the slab's in ωB97M-V, plus the named method's less ωB97M-V's on H13FGeOSi4, which is cut from each structure around the reacting atoms, with H on its 9 cut bonds. A gas is its own cluster. Those runs are the DFT code's, all-electron and scalar-relativistic, with the functionals in x2c-TZVPPall with added diffuse functions, and with no counterpoise correction. CCSD(T) is on restricted Hartree–Fock orbitals, with a frozen core and frozen natural orbitals, in x2c-TZVPPall, and MP2 adds the step to x2c-QZVPPall with diffuse functions, without extrapolating. Whatever the cluster leaves out, such as most of a molecule's binding by dispersion, stays the hybrid's. As a test of the cut, the change from r²SCAN+rVV10 to ωB97M-V in the barrier differs by 0.01 eV between cluster and slab, or 1% of that value.", "zero_point_terms": "They are harmonic, from the vibrations of 11 atoms at and around the reacting bonds, with all the others held.", "warnings": "The optimiser's points go through the program's interface for dynamics, which can warn of a trajectory's energy whenever the search jumps to an unrelated structure. A real change of electronic state at a given structure shows against its single point, and is then listed as a doubt."}, "known_errors": ["Where 17 saddles from the same search were set against experiments, mostly for small molecules on silicon and metals, r²SCAN+rVV10's energy from the gas was off by 0.38 eV on average (70% of their mean size), and too low in 16. Against seven measured activation energies of eliminations from silanes, halodisilanes and germanes in the gas, r²SCAN+rVV10 with zero-point terms was off by 0.18 eV on average (8%), and missed our mark on the changes between like reactions (0.28 eV off, or about 100% of their mean size). On those molecules ωB97M-V (7%) and CCSD(T) (5%) met our marks. The highest step of one atom's removal didn't predict the measured activation energies of eight whole etches of Si and SiO₂, and missed our mark. Three of those, all by halogens or their atoms, had a stage for which no path to a stable product was found, and the other five were off by 0.8 eV on average (about 80%).", "In a random 44 steps with a whole barrier, a harder search from another seed moved that by a mean 0.04 eV (3%), and lowered no highest saddle by over 0.05 eV, but in two it found only a barrier 0.3 or 0.5 eV (5 or 48%) higher. Of eight with a partial or stray path, it lowered one by 1.05 eV (75% of those barriers' mean). Of 11 with no barrier, it gave a saddle in one. ", "Energies are electronic ones, extrapolated to no smearing, with no zero-point, thermal or entropy terms and no spin–orbit coupling. They hold for this slab and coverage, and the slab's size wasn't varied for this case."], "reacting_bonds": {"mechanism_searched": "The reacting Ge atom gains F, and the Si atom from which it parts gains H.", "site_and_mechanism": "directly", "bonds_to_form": ["Ge72–F77", "Si46–H78"], "bonds_to_break": ["F77–H78", "Ge72–Si46"]}, "outcome": "One saddle was found on the path.", "values": [{"quantity": "barrier", "definition": "The energy of the saddle less that of the adsorbed complex. The path itself starts 0.27 eV above the latter, and no barrier between those two was calculated.", "eV": {"r²SCAN+rVV10": 1.95, "CCSD(T) on a cluster": 2.29, "HSE06-D3(BJ)": 2.12, "rev-vdW-DF2": 1.89, "RPBE": 1.94, "ωB97M-V": 2.16}, "agreement": "The slab's 4 methods with dispersion span 0.27 eV, or 14% of r²SCAN+rVV10's value.", "zero_point_term_to_add_eV": {"r²SCAN+rVV10": -0.15}}, {"quantity": "saddle's energy from the gas", "definition": "The energy of the saddle less that of the reactants apart. It's negative where the saddle lies below the gas's level.", "eV": {"r²SCAN+rVV10": 1.39, "CCSD(T) on a cluster": 1.8, "HSE06-D3(BJ)": 1.6, "rev-vdW-DF2": 1.36, "RPBE": 1.65, "ωB97M-V": 1.64}, "agreement": "The slab's 4 methods with dispersion agree on the sign, and span 0.28 eV, or 20% of r²SCAN+rVV10's value. RPBE, without dispersion, has the same sign as r²SCAN+rVV10.", "zero_point_term_to_add_eV": {"r²SCAN+rVV10": -0.06}}, {"quantity": "reverse barrier", "definition": "The energy of the saddle less that of the path's end.", "eV": {"r²SCAN+rVV10": 1.87, "CCSD(T) on a cluster": 2.23, "HSE06-D3(BJ)": 1.87, "rev-vdW-DF2": 1.75, "RPBE": 1.97, "ωB97M-V": 2.14}, "agreement": "The slab's 4 methods with dispersion span 0.39 eV, or 21% of r²SCAN+rVV10's value.", "zero_point_term_to_add_eV": {"r²SCAN+rVV10": -0.08}}, {"quantity": "adsorption energy", "definition": "The energy of the adsorbed complex less that of the reactants apart. It's negative where the gas binds, before it reacts. Only places near the reacting sites were searched.", "eV": {"r²SCAN+rVV10": -0.56, "CCSD(T) on a cluster": -0.49, "HSE06-D3(BJ)": -0.52, "rev-vdW-DF2": -0.52, "RPBE": -0.29, "ωB97M-V": -0.52}, "agreement": "The slab's 4 methods with dispersion agree on the sign, and span 0.04 eV, or 7% of r²SCAN+rVV10's value. RPBE, without dispersion, has the same sign as r²SCAN+rVV10.", "zero_point_term_to_add_eV": {"r²SCAN+rVV10": 0.09}}, {"quantity": "reaction energy", "definition": "The energy of the products apart less that of the reactants apart. It's negative where the step releases energy. The surface after was relaxed from this path's end, and may not be in its lowest form.", "eV": {"r²SCAN+rVV10": -0.28, "CCSD(T) on a cluster": -0.21, "HSE06-D3(BJ)": -0.02, "rev-vdW-DF2": -0.21, "RPBE": -0.49, "ωB97M-V": -0.27}, "agreement": "The slab's 4 methods with dispersion agree on the sign, and span 0.26 eV, or 93% of r²SCAN+rVV10's value. RPBE, without dispersion, has the same sign as r²SCAN+rVV10.", "zero_point_term_to_add_eV": {"r²SCAN+rVV10": 0.0}}, {"quantity": "reaction energy before anything leaves", "definition": "The energy of the path's end less that of the reactants apart.", "eV": {"r²SCAN+rVV10": -0.48, "CCSD(T) on a cluster": -0.43, "HSE06-D3(BJ)": -0.27, "rev-vdW-DF2": -0.39, "RPBE": -0.32, "ωB97M-V": -0.5}, "agreement": "The slab's 4 methods with dispersion agree on the sign, and span 0.23 eV, or 48% of r²SCAN+rVV10's value. RPBE, without dispersion, has the same sign as r²SCAN+rVV10.", "zero_point_term_to_add_eV": {"r²SCAN+rVV10": 0.02}}, {"quantity": "desorption energy of what leaves", "definition": "The energy of the products apart less that of the path's end. It includes the surface's relaxation afterwards, and no barrier to it was searched for.", "eV": {"r²SCAN+rVV10": 0.19, "CCSD(T) on a cluster": 0.22, "HSE06-D3(BJ)": 0.25, "rev-vdW-DF2": 0.17, "RPBE": -0.17, "ωB97M-V": 0.23}, "agreement": "The slab's 4 methods with dispersion agree on the sign, and span 0.08 eV, or 42% of r²SCAN+rVV10's value. RPBE, without dispersion, has the opposite sign to r²SCAN+rVV10.", "zero_point_term_to_add_eV": {"r²SCAN+rVV10": -0.02}}], "rate_constants": {"about": "log₁₀ of rates in s⁻¹ over one saddle at one site, by harmonic transition-state theory. Each takes its method's energies, and r²SCAN+rVV10's quantum vibrations of the atoms that the zero-point terms cover, with those under 50 cm⁻¹ raised to that. The spread is that of the methods with dispersion. It isn't the whole error, since tunnelling, other paths, anharmonic motion and the other atoms' entropy are left out. None is given where a barrier is too low for the theory, or from a molecule that the method binds by under 3kT. They haven't been checked against measurements, and aren't rates of growth or etching.", "tables": [{"of": "From the gas over the saddle. It's for a free site and an ideal gas at 1 Torr, and holds while adsorbed molecules mostly desorb again. None is given where they would mostly fill the site.", "rates": [{"celsius": 25, "log10_per_second": {"r²SCAN+rVV10": -19.6, "CCSD(T) on a cluster": -26.4, "HSE06-D3(BJ)": -23.1, "rev-vdW-DF2": -19.1, "RPBE": -24.0, "ωB97M-V": -23.9}, "spread_in_decades": 7.3}, {"celsius": 250, "log10_per_second": {"r²SCAN+rVV10": -10.0, "CCSD(T) on a cluster": -14.0, "HSE06-D3(BJ)": -12.1, "rev-vdW-DF2": -9.8, "RPBE": -12.6, "ωB97M-V": -12.5}, "spread_in_decades": 4.2}, {"celsius": 600, "log10_per_second": {"r²SCAN+rVV10": -4.9, "CCSD(T) on a cluster": -7.2, "HSE06-D3(BJ)": -6.1, "rev-vdW-DF2": -4.7, "RPBE": -6.4, "ωB97M-V": -6.3}, "spread_in_decades": 2.5}]}, {"of": "From the adsorbed complex over the saddle. The molecule can desorb instead, so this doesn't rank gases by how readily they react.", "rates": [{"celsius": 25, "log10_per_second": {"r²SCAN+rVV10": -18.2, "CCSD(T) on a cluster": -24.0, "HSE06-D3(BJ)": -21.1, "rev-vdW-DF2": -17.2, "RPBE": -18.1, "ωB97M-V": -21.8}, "spread_in_decades": 6.8}, {"celsius": 250, "log10_per_second": {"r²SCAN+rVV10": -5.0, "CCSD(T) on a cluster": -8.3, "HSE06-D3(BJ)": -6.7, "rev-vdW-DF2": -4.4, "RPBE": -5.0, "ωB97M-V": -7.1}, "spread_in_decades": 3.9}, {"celsius": 600, "log10_per_second": {"r²SCAN+rVV10": 2.0, "CCSD(T) on a cluster": 0.0, "HSE06-D3(BJ)": 1.0, "rev-vdW-DF2": 2.4, "RPBE": null, "ωB97M-V": 0.8}, "spread_in_decades": 2.4}]}, {"of": "Backwards from the path's end over the saddle. The molecule can desorb instead, so this doesn't rank gases by how readily they react.", "rates": [{"celsius": 25, "log10_per_second": {"r²SCAN+rVV10": -18.2, "CCSD(T) on a cluster": -24.4, "HSE06-D3(BJ)": -18.4, "rev-vdW-DF2": -16.3, "RPBE": null, "ωB97M-V": -22.9}, "spread_in_decades": 8.1}, {"celsius": 250, "log10_per_second": {"r²SCAN+rVV10": -5.2, "CCSD(T) on a cluster": -8.7, "HSE06-D3(BJ)": -5.3, "rev-vdW-DF2": -4.1, "RPBE": null, "ωB97M-V": -7.9}, "spread_in_decades": 4.6}, {"celsius": 600, "log10_per_second": {"r²SCAN+rVV10": null, "CCSD(T) on a cluster": null, "HSE06-D3(BJ)": 1.7, "rev-vdW-DF2": null, "RPBE": null, "ωB97M-V": null}}]}]}, "notes": ["A separate search over sites and conformers found no product of this equation alone that lies more than 0.05 eV below this path's."], "states": {"about": "All of these are r²SCAN+rVV10's, unless a key names another method. An atom's number is its place in the cell, and a bonded neighbour is any atom within about 1.3 times the sum of the covalent radii, which at a saddle can be a mere contact. Energies count from the surface before the step, with any arriving gas far away. An imaginary wavenumber is from DFT's curvature along a direction that the optimiser's model gave, so its size is a lower limit. Stiff vibrations are the harmonic ones above 1300 cm⁻¹, of the atoms around the reacting bonds alone. Bader's charges are left out where their basins were doubtful, and on a slab with covalent bonds between like atoms, where their signs can mislead. Löwdin's are on another scale, and are too positive by the electrons that their orbitals miss, as their mean shows. A slab's gap and edges are those of the whole thin slab at its k-points, surface states and underside included, so they aren't the material's own. Those points omit Γ, so they can overstate even the slab's gap, and serve only to compare states. Where a molecule has no bound empty level, its LUMO is a state of its box. The dipole is the whole cell's, and is positive where its positive end is on top.", "in_order": [{"state": "the surface before the step", "is": "a minimum", "lengths_Å": {"Ge72–Si46": 2.4}, "stiff_vibrations_per_cm": [2082, 2139, 3797], "bonded_neighbours_Å": {"Si46": "Si43 2.35, Si37 2.35, Si45 2.35, Ge72 2.40", "Ge72": "H73 1.53, H74 1.54, O75 1.79, Si46 2.40"}, "loewdin_charges_e": {"Si46": 0.0, "Ge72": 0.67, "mean of all atoms": 0.04}, "gap_eV": {"r²SCAN+rVV10": 1.42, "HSE06-D3(BJ)": 1.85}, "band_edges_from_the_vacuum_eV": {"r²SCAN+rVV10": {"highest_filled": -5.31, "lowest_empty": -3.89}, "HSE06-D3(BJ)": {"highest_filled": -5.56, "lowest_empty": -3.71}}, "dipole_e_Å": -0.16}, {"state": "the arriving gas", "is": "a molecule of HF", "lengths_Å": {"F77–H78": 0.92}, "stiff_vibrations_per_cm": [4095], "bonded_neighbours_Å": {"F77": "H78 0.92", "H78": "F77 0.92"}, "loewdin_charges_e": {"F77": -0.46, "H78": 0.53, "mean of all atoms": 0.04}, "homo_lumo_gap_eV": {"r²SCAN+rVV10": 9.73, "HSE06-D3(BJ)": 10.74}}, {"state": "the adsorbed complex", "is": "a minimum off the path, the lowest that was found with the gas whole, which may lie at another site", "energy_eV": -0.56, "lengths_Å": {"F77–H78": 0.96, "H78–O75": 1.58, "F77–O75": 2.53}, "stiff_vibrations_per_cm": [2104, 2149, 3274, 3805], "bonded_neighbours_Å": {"O75": "H76 0.96, Ge72 1.82", "F77": "H78 0.96", "H78": "F77 0.96"}, "loewdin_charges_e": {"O75": -0.7, "F77": -0.51, "H78": 0.46, "mean of all atoms": 0.04}, "gap_eV": {"r²SCAN+rVV10": 1.42, "HSE06-D3(BJ)": 1.85}, "dipole_e_Å": -0.25}, {"state": "the path's start", "is": "a minimum", "energy_eV": -0.28, "lengths_Å": {"Ge72–F77": 3.62, "Si46–H78": 4.37, "F77–H78": 0.94, "Ge72–Si46": 2.39}}, {"state": "the saddle", "is": "a saddle", "energy_eV": 1.39, "lengths_Å": {"Ge72–F77": 2.1, "Si46–H78": 1.72, "F77–H78": 1.32, "Ge72–Si46": 2.76}, "angles_deg": {"H78–F77–Ge72": 61, "Si46–Ge72–F77": 76, "F77–H78–Si46": 177, "Ge72–Si46–H78": 42}, "imaginary_wavenumber_per_cm": 928, "stiff_vibrations_per_cm": [2069, 2155, 3816], "bonded_neighbours_Å": {"Si46": "H78 1.72, Si37 2.35, Si45 2.35, Si43 2.35, Ge72 2.76", "Ge72": "H74 1.52, H73 1.54, H78 1.87, O75 1.76, F77 2.10, Si46 2.76", "F77": "Ge72 2.10", "H78": "Si46 1.72, Ge72 1.87"}, "loewdin_charges_e": {"Si46": 0.02, "Ge72": 1.0, "F77": -0.53, "H78": 0.19, "mean of all atoms": 0.04}, "gap_eV": {"r²SCAN+rVV10": 1.43, "HSE06-D3(BJ)": 1.85}, "dipole_e_Å": -0.12}, {"state": "the path's end", "is": "a minimum", "energy_eV": -0.48, "lengths_Å": {"Ge72–F77": 1.74, "Si46–H78": 1.5, "F77–H78": 2.76, "Ge72–Si46": 4.14}, "stiff_vibrations_per_cm": [2144, 2162, 2218, 3842], "bonded_neighbours_Å": {"Si46": "H78 1.50, Si43 2.34, Si45 2.35, Si37 2.35", "Ge72": "H73 1.51, H74 1.52, F77 1.74, O75 1.76", "F77": "Ge72 1.74", "H78": "Si46 1.50"}, "loewdin_charges_e": {"Si46": 0.17, "Ge72": 1.21, "F77": -0.51, "H78": -0.07, "mean of all atoms": 0.04}, "gap_eV": {"r²SCAN+rVV10": 1.42, "HSE06-D3(BJ)": 1.85}, "dipole_e_Å": 0.23}, {"state": "the surface after the step", "is": "a minimum", "lengths_Å": {"Si46–H78": 1.5}, "stiff_vibrations_per_cm": [2145], "bonded_neighbours_Å": {"Si46": "H78 1.50, Si37 2.35, Si45 2.35, Si43 2.35", "H78": "Si46 1.50"}, "loewdin_charges_e": {"Si46": 0.15, "H78": -0.05, "mean of all atoms": 0.04}, "gap_eV": {"r²SCAN+rVV10": 1.42, "HSE06-D3(BJ)": 1.85}, "band_edges_from_the_vacuum_eV": {"r²SCAN+rVV10": {"highest_filled": -5.04, "lowest_empty": -3.62}, "HSE06-D3(BJ)": {"highest_filled": -5.27, "lowest_empty": -3.43}}, "dipole_e_Å": 0.0}, {"state": "the leaving gas", "is": "a molecule of GeH₃OF", "lengths_Å": {"Ge72–F77": 1.74}, "stiff_vibrations_per_cm": [2162, 2216, 3845], "bonded_neighbours_Å": {"Ge72": "H73 1.51, H74 1.52, F77 1.74, O75 1.76", "F77": "Ge72 1.74"}, "loewdin_charges_e": {"Ge72": 1.25, "F77": -0.51, "mean of all atoms": 0.05}, "homo_lumo_gap_eV": {"r²SCAN+rVV10": 7.49, "HSE06-D3(BJ)": 8.21}}]}, "structures": {"about": "Positions in Å of the reacting groups and the atoms that hold them, with the vacuum along +z. The minima and saddles are r²SCAN+rVV10's. The slab is periodic in its plane, so two bonded atoms may be printed a cell apart.", "the path's start": "Si37 5.77 5.54 13.77; Si43 1.92 5.55 13.76; Si45 3.86 2.23 13.79; Si46 3.84 4.45 14.54; Ge72 3.88 4.48 16.93; H73 4.21 5.87 17.47; H74 2.56 3.98 17.53; O75 5.22 3.44 17.47; H76 4.90 2.54 17.62; F77 3.68 0.94 17.68; H78 3.00 0.96 17.04", "the saddle": "Si37 5.78 5.56 13.79; Si43 1.91 5.55 13.79; Si45 3.85 2.20 13.74; Si46 3.85 4.43 14.50; Ge72 3.82 5.23 17.14; H73 3.85 6.58 16.41; H74 2.50 5.02 17.87; O75 5.32 5.35 18.05; H76 5.53 4.49 18.44; F77 4.08 3.14 17.24; H78 3.94 3.71 16.06", "the path's end": "Si37 5.77 5.55 13.79; Si43 1.92 5.55 13.75; Si45 3.85 2.21 13.78; Si46 3.83 4.44 14.52; Ge72 5.51 4.60 18.31; H73 5.78 5.81 17.44; H74 4.12 4.40 18.88; O75 6.75 4.61 19.56; H76 6.65 3.90 20.19; F77 5.81 3.17 17.35; H78 3.77 4.46 16.02"}, "run_times": ["relaxations with the learned potential PET-MAD and D3(BJ) (76 atoms): 52 s on 8 vCPUs (AMD EPYC).", "r²SCAN+rVV10 relaxation, with the learned potential PET-MAD choosing the steps, 13 runs (72 to 78 atoms): 22 to 87 s each on 16 vCPUs (AMD EPYC, Intel Xeon).", "r²SCAN+rVV10 single point, with a search for lower electronic states, 16 runs (72 to 78 atoms): 50 to 193 s each on 16 vCPUs (AMD EPYC, Intel Xeon).", "search for the step's paths with the learned potential PET-MAD and D3(BJ) (78 atoms): 429 s on 16 vCPUs (AMD EPYC).", "starts for a second search with the learned potential PET-MAD and D3(BJ) (78 atoms): 164 s on 8 vCPUs (Intel Xeon).", "searches for saddles and their ends with a learned potential, and not DFT (78 atoms): 41 s on one shared H100.", "single points on a second search's paths with the learned potential PET-MAD and D3(BJ) (78 atoms): 76 s on 4 vCPUs (AMD EPYC).", "r²SCAN+rVV10 relaxation of a molecule in the DFT code, with the learned potential PET-MAD choosing the steps, 3 runs (2 to 6 atoms): 11 to 24 s each on 8 vCPUs (AMD EPYC).", "r²SCAN+rVV10 single point of a molecule in the DFT code, with a search for lower electronic states, 3 runs (2 to 6 atoms): 17 to 24 s each on 8 vCPUs (AMD EPYC).", "r²SCAN+rVV10 search for saddles and their ends in the DFT code, with the learned potential PET-MAD choosing the steps (78 atoms): 588 s on 16 vCPUs (AMD EPYC).", "search for the lowest product with the learned potential PET-MAD and D3(BJ) (78 atoms): 67 s on 16 vCPUs (AMD EPYC).", "first guesses at the step's saddles with the learned potential PET-MAD and D3(BJ) (78 atoms): 253 s on 16 vCPUs (AMD EPYC).", "relaxations with a learned potential, and not DFT (72 atoms): 12 s on one shared H100.", "checks of the proposed structures with the learned potential PET-MAD and D3(BJ) (78 atoms): 31 s on 8 vCPUs (AMD EPYC).", "rev-vdW-DF2 single point of a molecule in the DFT code, with a search for lower electronic states, 2 runs (2 to 6 atoms): 9 to 15 s each on 8 vCPUs (AMD EPYC).", "RPBE single point of a molecule in the DFT code, with a search for lower electronic states, 2 runs (2 to 6 atoms): 6 to 13 s each on 8 vCPUs (AMD EPYC).", "HSE06-D3(BJ) single point of a molecule in the DFT code, with a search for lower electronic states, 2 runs (2 to 6 atoms): 12 to 26 s each on 8 vCPUs (AMD EPYC).", "ωB97M-V single point of a molecule in the DFT code, with a search for lower electronic states, 2 runs (2 to 6 atoms): 30 to 64 s each on 8 vCPUs (AMD EPYC).", "rev-vdW-DF2 single point, with a search for lower electronic states (76 atoms): 55 s on 16 vCPUs (Intel Xeon).", "RPBE single point, with a search for lower electronic states (76 atoms): 72 s on 16 vCPUs (Intel Xeon).", "HSE06-D3(BJ) single point, with a search for lower electronic states (76 atoms): 15 s on one H200.", "ωB97M-V single point, with a search for lower electronic states (76 atoms): 43 s on one H200.", "rev-vdW-DF2 single points on 4 structures in the DFT code, with a search for lower electronic states (78 atoms): 236 s on 16 vCPUs (Intel Xeon).", "RPBE single points on 4 structures in the DFT code, with a search for lower electronic states (78 atoms): 274 s on 16 vCPUs (Intel Xeon).", "HSE06-D3(BJ) single points on 4 structures in the DFT code, with a search for lower electronic states (78 atoms): 52 s on one H200.", "ωB97M-V single points on 4 structures in the DFT code, with a search for lower electronic states (78 atoms): 151 s on one H200.", "r²SCAN+rVV10 force constants by finite differences in the DFT code, 5 runs (72 to 78 atoms): 444 to 957 s each on 16 vCPUs (AMD EPYC, Intel Xeon).", "r²SCAN+rVV10 force constants by finite differences in the DFT code, 2 runs (2 to 6 atoms): 25 to 102 s each on 8 vCPUs (AMD EPYC).", "single points of a molecule or a capped cluster in HSE06-D3(BJ), ωB97M-V, r²SCAN+rVV10, in a triple-zeta basis, in the DFT code, 7 runs (2 to 20 atoms): 3 to 30 s each on 8 vCPUs (AMD EPYC).", "CCSD(T) of a molecule or a capped cluster in a triple-zeta basis, with MP2 in a quadruple-zeta one, in the DFT code, 4 runs (18 to 20 atoms): 51 to 101 s each on 16 vCPUs (AMD EPYC).", "CCSD(T) of a molecule or a capped cluster in a triple-zeta basis, with MP2 in a quadruple-zeta one, in the DFT code, 3 runs (2 to 14 atoms): 4 to 56 s each on 8 vCPUs (AMD EPYC)."]}